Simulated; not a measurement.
{"formula": "Zn(N3)2", "space_group": "C2", "property": "Seebeck coefficient against doping and temperature", "of": {"carriers": "electrons"}, "method": {"name": "Boltzmann equation at a constant relaxation time, on HSE06's bands with spin–orbit coupling, as our own script fitted them to its levels and r²SCAN's", "program": "The DFT code and BoltzTraP2 26.3.1", "known_error": "In our only tests with gaps over 1 eV in r²SCAN, on three oxides and TiCoSb, whose gaps reach 2.2 eV, it fell short of all 14 measured coefficients, typically by a third."}, "notes": ["BoltzTraP2 interpolated the bands from 172 k-points that symmetry leaves distinct, and misses further points near the edges by about 1 meV.", "Each mass is that of one parabolic band with as many electrons and the same conductivity or Seebeck coefficient.", "While one sign of carrier conducts, the coefficient depends on how the relaxation time changes with energy, and not on its length. The second set of values has scattering in proportion to the density of states, which in doped crystals missed measurements by more, nearly always falling short, and sometimes had the wrong sign.", "The highest power factor is sought among the dopings of 10¹⁷ to 10²¹ per cm³ that give the coefficient the carriers' own sign, and leave the Fermi level within 0.5 eV of the gap.", "Doping only moves the Fermi level in the static crystal's bands, which is crude at 10²¹ per cm³. Phonon drag and polarons are left out, and whether the crystal can be so doped or so heated isn't calculated.", "The remaining notes are on the crystal's structure and ground state.", "r²SCAN makes azides too stable beside N₂. So an azide can seem stable though the real one would release energy by giving off N₂.", "The gap in r²SCAN is typically 20 to 30% too narrow, by our tests."], "caution": "Some of these results are doubtful; see the notes after them.", "values": {"net_doping_per_cm3": [1e+18, 1e+19, 1e+20, 1e+21], "seebeck_coefficient_microvolt_per_K": {"300 K": [-616, -418, -224, -54], "600 K": [-682, -484, -286, -93], "900 K": [-717, -519, -320, -125]}, "seebeck_coefficient_with_scattering_by_density_of_states_microvolt_per_K": {"300 K": [-563, -367, -188, -39], "600 K": [-650, -452, -257, -65], "900 K": [-688, -490, -292, -95]}, "seebeck_coefficient_by_axis_microvolt_per_K": {"best conducting": {"300 K": [-618, -420, -226, -56], "600 K": [-683, -485, -287, -93], "900 K": [-716, -518, -319, -122]}, "second": {"300 K": [-616, -418, -224, -51], "600 K": [-679, -480, -282, -88], "900 K": [-713, -515, -316, -120]}, "third": {"300 K": [-563, -365, -177, -84], "600 K": [-694, -496, -307, -176], "900 K": [-798, -600, -407, -240]}}, "conductivity_over_relaxation_time_1e18_per_ohm_m_s": {"300 K": [0.02, 0.2, 2.0, 17], "600 K": [0.018, 0.18, 1.7, 15], "900 K": [0.014, 0.14, 1.4, 11]}, "conductivity_over_relaxation_time_by_axis_1e18_per_ohm_m_s": {"best conducting": {"300 K": [0.037, 0.37, 3.7, 33], "600 K": [0.033, 0.33, 3.3, 28], "900 K": [0.027, 0.27, 2.6, 21]}, "second": {"300 K": [0.022, 0.22, 2.2, 18], "600 K": [0.019, 0.19, 1.9, 15], "900 K": [0.015, 0.15, 1.5, 12]}, "third": {"300 K": [0.0016, 0.016, 0.13, 0.83], "600 K": [0.0011, 0.011, 0.11, 1.0], "900 K": [0.0011, 0.011, 0.11, 1.1]}}, "fermi_level_above_the_conduction_band_bottom_eV": {"300 K": [-0.12, -0.06, 0.01, 0.14], "600 K": [-0.29, -0.17, -0.05, 0.12], "900 K": [-0.49, -0.31, -0.13, 0.08]}, "conductivity_mass_in_electron_masses": {"300 K": [1.4, 1.4, 1.4, 1.6], "600 K": [1.6, 1.6, 1.6, 1.9], "900 K": [2.0, 2.0, 2.0, 2.5]}, "seebeck_mass_in_electron_masses": {"300 K": [2.6, 2.6, 2.6, 1.8], "600 K": [2.2, 2.2, 2.1, 1.6], "900 K": [1.9, 1.9, 1.9, 1.6]}, "highest_power_factor_over_relaxation_time_1e10_W_per_m_K2_s": {"300 K": 11, "600 K": 19, "900 K": 21}, "doping_at_that_power_factor_per_cm3": {"300 K": 2e+20, "600 K": 4e+20, "900 K": 5e+20}, "seebeck_coefficient_at_that_power_factor_microvolt_per_K": {"300 K": -163, "600 K": -178, "900 K": -189}, "gap_of_these_bands_eV": 4.98}, "structure": {"cell": {"a": 10.97, "b": 5.635, "c": 7.185, "beta": 117.37}, "sites": [["Zn", "4c", 0.1412, 0, 0.931], ["N", "2a", 0, 0.4399, 0], ["N", "2a", 0, 0.641, 0], ["N", "2a", 0, 0.8579, 0], ["N", "2b", 0, 0.1806, 0.5], ["N", "4c", 0.0848, 0.1899, 0.6738], ["N", "4c", 0.1555, 0.6727, 0.4965], ["N", "4c", 0.1875, 0.6871, 0.6706], ["N", "4c", 0.2191, 0.7072, 0.856]], "relaxed_in": "r²SCAN", "starting_structure": "a calculated one from the Materials Cloud three-dimensional crystals database, as copied in the data set Massive Atomic Diversity"}, "ground_state": {"method": "r²SCAN", "program": "dft", "energy_above_hull_meV_per_atom": 415, "magnetic_order": "none"}, "notes_on_the_results": {"notes": ["The bands are r²SCAN's, corrected by a fit to HSE06's own levels at 46 k-points. Near the edges the fit misses a point that is left out of it by about 3 meV, on average.", "The bands have a gap of 4.98 eV, against a gap of 3.97 eV in r²SCAN with spin–orbit coupling.", "Within 0.3 eV of their bottom, the conduction bands have minima at Γ (one valley) and at the zone-boundary point k = (1, 0, 0) (one valley, in one spin–orbit branch, 0.02 eV higher). Here k is in the reciprocal axes of the conventional cell. Valleys with a barrier of under 15 meV between them count as one. Where the coupling parts the spins, a valley that is named for a point may lie beside it.", "The values without an axis are for grains of all orientations side by side. In so low a symmetry the axes are the conductivity's principal ones, which are found anew at each doping and temperature. It can conduct under 5% as well along the third as it does at best, so the coefficient there is of little use."]}, "run_times": {"this_property": ["r²SCAN+SOC single point with band energies, 4 runs (14 atoms, 48 k-points): from 10 s (bands at 10 k-points) to 39 s (bands at 132 k-points) on 16 vCPUs (AMD EPYC), summing to 83 s.", "Gaussian-process model of a hybrid's correction to the bands, 3 runs: 1 to 2 s each on 4 vCPUs (AMD EPYC), summing to 5 s.", "HSE06+SOC single point with band energies, 2 runs (14 atoms, 3×3×3 k-mesh, light settings): 90 s (bands at 16 k-points) and 1.9 min (bands at 20 k-points) on 16 vCPUs (AMD EPYC).", "BoltzTraP2, band interpolation and Boltzmann transport (14 atoms, 22 bands, 172 irreducible k-points): 10 s on 4 vCPUs (AMD EPYC).", "BoltzTraP2, band interpolation and search for valleys (14 atoms, 22 bands, 172 irreducible k-points): 3 s on 4 vCPUs (AMD EPYC).", "Together these used 77 vCPU-minutes."]}}